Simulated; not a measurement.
{"formula": "GeSbS", "space_group": "C2/m", "property": "orbital make-up of the electronic states", "method": {"name": "r²SCAN+rVV10, with Löwdin's projections of the states", "program": "our DFT code", "known_error": "In our tests on 61 crystals, our DFT code and VASP agreed within 0.05 eV on a centre and 1 point on a share nine times in ten, but another choice of orbitals often changes a share by 10 to 60% of itself, and typically moves a centre by 0.1 eV, or by 0.3 for an early metal's d and 0.7 for a metal's p."}, "notes": ["Our DFT code projects the states on free atoms' orbitals, made orthogonal by Löwdin's method, and our own script averages over energy, so counts and shares are approximate.", "A shell's centre is the mean energy of the middle 80% of its filled states, over all its element's atoms, and its marks are the means around their 10% and 90% points. Its count includes its share of the bonds, so a formally empty shell has one too.", "Energies are from the Fermi level, and states are counted down to −17 eV. A shell may have gaps between its marks, so its centre is a mean and needn't be a level. Weight in a distant band can pull a mark far out, and the centre too.", "Densities of states are of both spins, and are converged to about 5%, except beside narrow peaks and in dips. Those at the Fermi level are averaged over about 0.1 eV, so beside a steep edge they take in its tail.", "The rest of the states lies in shells that aren't named, such as most elements' outer s, or in no orbital, as between the atoms.", "These states are calculated without spin–orbit coupling, which would split Sb 5p."], "values": {"filled_shells": {"Ge 4s": {"electrons_per_atom": 1.4, "centre_eV": -9.14, "lower_mark_eV": -14.6, "upper_mark_eV": -4.2}, "Ge 4p": {"electrons_per_atom": 2.4, "centre_eV": null, "lower_mark_eV": null, "upper_mark_eV": -1.4}, "Sb 5s": {"electrons_per_atom": 1.8, "centre_eV": -8.53, "lower_mark_eV": -10.9, "upper_mark_eV": -3.4}, "Sb 5p": {"electrons_per_atom": 3.1, "centre_eV": -2.44, "lower_mark_eV": -6.7, "upper_mark_eV": -0.5}, "S 3p": {"electrons_per_atom": 4.5, "centre_eV": -3.3, "lower_mark_eV": -7.0, "upper_mark_eV": -1.2}}, "states_at_the_fermi_level_per_eV_per_atom": 0.17, "mean_states_per_eV_per_atom_in_ranges_from_the_fermi_level": {"−1.5 to 0 eV": 0.47, "−0.3 to 0 eV": 0.22, "0 to 0.3 eV": 0.12, "0 to 1.5 eV": 0.12}, "shares_at_the_fermi_level_percent": {"Sb 5p": 65, "S 3p": 17, "Ge 4p": 8, "Sb 5s": 6, "Ge 4s": 1, "the rest": 3}, "states_at_the_fermi_level_per_eV_per_atom_of_its_element": {"Ge 4s": 0.006, "Ge 4p": 0.042, "Sb 5s": 0.031, "Sb 5p": 0.33, "S 3p": 0.086}}, "structure": {"cell": {"a": 14.663, "b": 3.292, "c": 7.068, "beta": 114.19}, "sites": [["Ge", "4i", 0.0715, 0, 0.3631], ["Sb", "4i", 0.1288, 0, 0.7751], ["S", "4i", 0.3646, 0, 0.7583]], "relaxed_in": "r²SCAN+rVV10", "starting_structure": "a calculated one from the Alexandria database"}, "ground_state": {"method": "r²SCAN+rVV10", "program": "our DFT code", "energy_above_hull_meV_per_atom": 68, "magnetic_order": "none"}, "notes_on_the_results": {"notes": ["Part of Ge 4p lies far down, among the s bands, which pull its lower mark down to −12.6 eV, and can pull its centre too, which comes out at −4.95 eV, so neither is given as a value.", "Within 1.5 eV of the Fermi level the density of states, per eV and atom and averaged over about 0.1 eV, is highest (0.62) at −0.60 eV. Within 1.5 eV of the Fermi level it is lowest (0.076) at +0.60 eV."]}, "run_times": {"this_property": ["Our DFT code, r²SCAN+rVV10 single point with density of states (6 atoms, 726 k-points, 4,410-point k-mesh for the density of states): 38 s on 16 vCPUs (AMD EPYC)."]}}